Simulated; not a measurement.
{"material": "VZn₃ on ZnO(10-10)", "family": "contacts to zinc oxide and gallium oxide", "design": {"semiconductor": "ZnO", "face": "(10-10)", "contact": "VZn3"}, "name": "VZn₃ on ZnO(10-10)", "semiconductor": "ZnO", "semiconductor_face": "(10-10)", "contact": "VZn3", "contact_structure": "relaxed from COD 1527225", "contact_space_group": "Pm-3m", "spin": "none, so any magnetic order is left out", "terminating_element": null, "segregated_element": null, "method": "Periodic cells of alternating semiconductor and contact, each with two interfaces and its own orientation of the contact, which takes the strain. The learned potential PET-MAD chose each cell's endings and arrangement. Our DFT code then relaxed all but the semiconductor's middle in r²SCAN (PAW, 480 eV). A barrier joins r²SCAN's Fermi level to the bulk's HSE06 band edges through the electrostatic potential in that middle, with spin–orbit coupling in the valence edge. It and the interface energy are means of the cell's two interfaces. The interface energy is against the bulk semiconductor and the strained contact, whose strain energy is the learned potential's, at the chemical potentials given, which are in the middle of any range that is left free, and against the pure element for any added atoms. That with no reservoir has each cell at the potentials that favour it least, of those that the two crystals allow. A relaxation has settled once its forces are under 0.12 eV/Å and the next step promises under 0.03 eV, or once they are under 0.35 eV/Å and two steps have gained under 0.03 eV.", "check_against_measurements": {"summary": "This method failed its comparison with measurements on such contacts. Against published electron barriers of 28 contacts on ZnO and β-Ga₂O₃, it was 0.57 eV off (root mean square), and 0.28 eV too low on average. The difference between two contacts was 0.75 eV off, which is worse than the 0.25 eV of predicting none, as it makes barriers vary with the metal far more than measured ones do. Compounds and interface energies are unchecked. That comparison came before the search was made to favour stoichiometric faces, and a rerun of most of its cases was still worse than predicting none. The calculated gaps of ZnO and β-Ga₂O₃ are only 2.50 and 4.19 eV, against a measured 3.35 (as quoted in Allen's thesis, University of Canterbury, 2008) and 4.88 (as quoted by Mock et al., Physical Review B 96, 245205, 2017), so hole barriers are probably too low. So these values are this method's, and aren't known to be a real contact's.", "properties": {}}, "notes": ["with one cell, the barrier is that of the arrangement found, and another search could give a different one", "every interface is clean and at 0 K; the search lets the outer 3 to 4 Å of each crystal mix, which for a reactive metal can take up most or all of the contact, as that may be only 11 Å thick", "the search is short and can miss the lowest arrangement, and the barriers have no image lowering or band bending", "the k-mesh is shifted to leave out the zone's centre, so states at a band's very edge aren't sampled; a negative barrier means that the Fermi level lies in the band, and its size is rough", "VASP supplied the band edges' small steps from the k-mesh to the true extrema, and the spin–orbit shift", "in choosing the cells, any more or less O than a stoichiometric face has was priced at whichever end of the semiconductor's range of chemical potentials favours it least"], "caution": "Some of these results are doubtful; see the notes after them.", "electron_barrier_eV": 0.0, "hole_barrier_eV": 2.5, "hse06_band_gap_eV": 2.5, "interface_energy_J_per_m2": 1.32, "interface_energy_with_no_reservoir_J_per_m2": 1.41, "values_are": "means over the cells", "cells_without_a_result": 0, "barrier_standard_error_eV": 0.27, "barrier_standard_error_is": "from the 0.27 eV by which such a contact's cells usually scatter", "chemical_potentials_against_the_elements_eV": {"Zn": -0.06, "O": -3.22, "V": -0.17}, "cells": [{"contact_face": "(111)", "contact_strains_percent": [4.9, -2.3], "area_angstrom2": 50.8, "formula": "O48V10Zn88", "electron_barrier_eV": 0.0, "hole_barrier_eV": 2.5, "interface_energy_J_per_m2": 1.32, "rough_electron_barriers_at_the_semiconductors_upper_and_lower_faces_from_the_field_in_its_middle_eV": [0.27, -0.27], "k_mesh": [6, 4, 1], "largest_force_eV_per_angstrom": 0.048, "relaxation_settled": true, "thickest_mixed_layer_angstrom": 0.0, "contact_atoms": 50, "contact_atoms_over_3.6_angstrom_from_the_semiconductors": 40, "structure_from_the_learned_potential": {"lattice_angstrom": [[0.0, 5.226, 0.0], [-9.716, 0.0, 0.0], [2.284, -0.02, 37.228]], "species": ["V", "V", "Zn", "Zn", "Zn", "Zn", "Zn", "Zn", "Zn", "Zn", "Zn", "Zn", "Zn", "O", "Zn", "O", "O", "Zn", "O", "O", "Zn", "Zn", "Zn", "O", "Zn", "Zn", "O", "O", "O", "Zn", "O", "O", "O", "Zn", "Zn", "Zn", "Zn", "O", "Zn", "O", "Zn", "O", "Zn", "O", "Zn", "O", "Zn", "O", "Zn", "O", "Zn", "O", "Zn", "O", "Zn", "O", "Zn", "O", "Zn", "O", "Zn", "O", "Zn", "O", "Zn", "O", "Zn", "O", "Zn", "O", "Zn", "O", "Zn", "O", "Zn", "O", "Zn", "O", "Zn", "O", "Zn", "O", "Zn", "O", "Zn", "Zn", "Zn", "O", "O", "O", "Zn", "Zn", "O", "O", "O", "Zn", "O", "O", "Zn", "Zn", "Zn", "O", "Zn", "O", "O", "Zn", "O", "Zn", "Zn", "Zn", "Zn", "Zn", "Zn", "Zn", "Zn", "Zn", "V", "Zn", "V", "Zn", "Zn", "Zn", "V", "V", "Zn", "Zn", "Zn", "Zn", "Zn", "Zn", "V", "V", "Zn", "Zn", "Zn", "Zn", "Zn", "Zn", "V", "V", "Zn", "Zn", "Zn", "Zn", "Zn", "Zn"], "cartesian_positions_angstrom": [[-3.004, 2.377, -14.279], [-7.869, 4.858, -14.335], [-5.324, 3.683, -14.138], [-5.233, 1.062, -14.282], [-0.479, 3.695, -14.077], [-7.641, 2.192, -14.147], [-10.208, 1.046, -14.006], [-2.852, 4.988, -13.807], [-6.506, 0.349, -12.354], [-8.248, 3.6, -12.181], [-1.876, 2.761, -12.139], [-4.497, 2.293, -12.066], [-1.62, 5.097, -9.995], [-1.609, 3.18, -10.268], [-4.934, 5.23, -10.432], [-8.116, 3.216, -10.276], [-4.841, 3.207, -10.331], [-7.99, 5.254, -10.225], [0.042, 0.574, -9.375], [-3.288, 0.566, -9.395], [0.033, 2.554, -9.332], [-3.285, 2.554, -9.321], [-6.455, 2.603, -9.359], [-6.454, 0.634, -9.215], [-3.273, 5.192, -7.45], [0.02, 5.185, -7.422], [-0.003, 3.21, -7.496], [-3.239, 3.212, -7.495], [-6.477, 3.226, -7.488], [-6.472, 5.198, -7.38], [-1.628, 0.603, -6.581], [-8.11, 0.619, -6.519], [-4.842, 0.622, -6.514], [-1.621, 2.588, -6.531], [-4.868, 2.599, -6.528], [-8.089, 2.598, -6.533], [-4.857, -0.005, -4.632], [-4.857, 3.245, -4.683], [-1.621, 0.005, -4.662], [-1.619, 3.247, -4.694], [-8.098, -0.005, -4.633], [-8.097, 3.244, -4.685], [-6.478, 2.62, -3.74], [-6.478, 0.64, -3.74], [-3.239, 2.62, -3.74], [-3.239, 0.64, -3.74], [0.0, 2.62, -3.74], [0.0, 0.64, -3.74], [-3.239, 0.008, -1.87], [-3.239, 3.253, -1.87], [0.0, 0.008, -1.87], [0.0, 3.253, -1.87], [-6.478, 0.008, -1.87], [-6.478, 3.253, -1.87], [-4.858, 2.62, -0.935], [-4.858, 0.64, -0.935], [-1.619, 2.62, -0.935], [-1.619, 0.64, -0.935], [-8.097, 2.62, -0.935], [-8.097, 0.64, -0.935], [-1.619, 0.008, 0.935], [-1.619, 3.253, 0.935], [-8.097, 0.008, 0.935], [-8.097, 3.253, 0.935], [-4.858, 0.008, 0.935], [-4.858, 3.253, 0.935], [-3.239, 2.62, 1.87], [-3.239, 0.64, 1.87], [0.0, 2.62, 1.87], [0.0, 0.64, 1.87], [-6.478, 2.62, 1.87], [-6.478, 0.64, 1.87], [0.0, 0.008, 3.74], [0.0, 3.253, 3.74], [-6.478, 0.008, 3.74], [-6.478, 3.253, 3.74], [-3.239, 0.008, 3.74], [-3.239, 3.253, 3.74], [-1.621, 2.61, 4.641], [-1.62, 0.632, 4.684], [-8.091, 2.62, 4.661], [-8.097, 0.637, 4.686], [-4.862, 2.617, 4.653], [-4.858, 0.637, 4.676], [-4.866, 5.224, 6.53], [-8.087, 5.23, 6.547], [-1.622, 5.224, 6.546], [-1.628, 3.243, 6.513], [-4.881, 3.246, 6.526], [-8.062, 3.248, 6.543], [-9.709, 2.605, 7.373], [-3.257, 2.598, 7.395], [-9.715, 0.631, 7.491], [-3.249, 0.621, 7.49], [-6.468, 0.63, 7.504], [-6.461, 2.616, 7.507], [-0.016, 3.273, 9.237], [-3.279, 3.239, 9.257], [-6.446, 5.222, 9.351], [-3.308, 5.222, 9.348], [-9.694, 5.256, 9.365], [-6.437, 3.23, 9.406], [-1.642, 2.659, 10.105], [-8.066, 0.677, 10.276], [-1.652, 0.639, 10.256], [-8.159, 2.692, 10.276], [-4.868, 0.622, 10.416], [-4.804, 2.642, 10.463], [-5.078, 4.807, 12.144], [-7.527, 0.785, 12.187], [-1.823, 0.8, 12.18], [-0.214, 2.871, 12.375], [-2.952, 3.194, 12.37], [-7.476, 3.509, 12.482], [-4.129, 0.994, 14.217], [-9.041, 0.976, 14.301], [-6.556, 4.925, 14.388], [-1.687, 4.779, 14.337], [-1.682, 2.184, 14.411], [-6.519, 2.265, 14.377], [-4.195, 3.593, 14.42], [-8.983, 3.645, 14.534], [-0.17, 4.927, 16.561], [-5.014, 2.259, 16.522], [-0.135, 2.29, 16.573], [-4.985, 4.885, 16.554], [-2.566, 3.554, 16.557], [-7.46, 0.995, 16.537], [-2.615, 0.938, 16.521], [-7.414, 3.613, 16.594], [-8.276, 2.275, 18.733], [-3.403, 4.873, 18.72], [-8.329, 4.894, 18.754], [-3.467, 2.264, 18.727], [-0.998, 0.972, 18.726], [-5.848, 3.58, 18.725], [-0.984, 3.595, 18.716], [-5.866, 0.975, 18.702], [-6.763, 4.91, 20.877], [-1.882, 2.291, 20.833], [-6.77, 2.309, 20.955], [-1.815, 4.885, 20.981], [-9.178, 3.569, 20.924], [-4.349, 0.918, 20.85], [-9.187, 1.03, 20.949], [-4.328, 3.599, 20.898]]}, "structure_relaxed_in_r2scan": {"lattice_angstrom": [[0.0, 5.226, 0.0], [-9.716, 0.0, 0.0], [2.249, -0.129, 37.207]], "species": ["V", "V", "Zn", "Zn", "Zn", "Zn", "Zn", "Zn", "Zn", "Zn", "Zn", "Zn", "Zn", "O", "Zn", "O", "O", "Zn", "O", "O", "Zn", "Zn", "Zn", "O", "Zn", "Zn", "O", "O", "O", "Zn", "O", "O", "O", "Zn", "Zn", "Zn", "Zn", "O", "Zn", "O", "Zn", "O", "Zn", "O", "Zn", "O", "Zn", "O", "Zn", "O", "Zn", "O", "Zn", "O", "Zn", "O", "Zn", "O", "Zn", "O", "Zn", "O", "Zn", "O", "Zn", "O", "Zn", "O", "Zn", "O", "Zn", "O", "Zn", "O", "Zn", "O", "Zn", "O", "Zn", "O", "Zn", "O", "Zn", "O", "Zn", "Zn", "Zn", "O", "O", "O", "Zn", "Zn", "O", "O", "O", "Zn", "O", "O", "Zn", "Zn", "Zn", "O", "Zn", "O", "O", "Zn", "O", "Zn", "Zn", "Zn", "Zn", "Zn", "Zn", "Zn", "Zn", "Zn", "V", "Zn", "V", "Zn", "Zn", "Zn", "V", "V", "Zn", "Zn", "Zn", "Zn", "Zn", "Zn", "V", "V", "Zn", "Zn", "Zn", "Zn", "Zn", "Zn", "V", "V", "Zn", "Zn", "Zn", "Zn", "Zn", "Zn"], "cartesian_positions_angstrom": [[-3.011, 2.353, -14.286], [-7.874, 4.814, -14.336], [-5.328, 3.657, -14.095], [-5.198, 1.035, -14.254], [-0.46, 3.691, -14.021], [-7.616, 2.159, -14.149], [-10.219, 1.045, -14.04], [-2.83, 4.963, -13.656], [-6.54, 0.41, -12.342], [-8.201, 3.557, -12.179], [-1.914, 2.742, -12.128], [-4.49, 2.233, -12.033], [-1.634, 5.148, -10.073], [-1.604, 3.228, -10.256], [-4.933, 5.258, -10.436], [-8.107, 3.239, -10.256], [-4.84, 3.262, -10.315], [-8.008, 5.281, -10.274], [0.026, 0.604, -9.395], [-3.284, 0.606, -9.391], [0.029, 2.588, -9.342], [-3.278, 2.599, -9.335], [-6.446, 2.621, -9.371], [-6.467, 0.653, -9.231], [-3.272, 5.213, -7.477], [0.019, 5.207, -7.463], [-0.002, 3.23, -7.484], [-3.239, 3.233, -7.484], [-6.475, 3.238, -7.476], [-6.473, 5.21, -7.412], [-1.624, 0.618, -6.578], [-8.114, 0.628, -6.523], [-4.844, 0.632, -6.515], [-1.621, 2.603, -6.54], [-4.866, 2.608, -6.536], [-8.088, 2.607, -6.542], [-4.856, -0.001, -4.649], [-4.858, 3.247, -4.674], [-1.62, 0.009, -4.68], [-1.62, 3.25, -4.683], [-8.098, -0.001, -4.652], [-8.097, 3.246, -4.678], [-6.478, 2.62, -3.74], [-6.478, 0.64, -3.74], [-3.239, 2.62, -3.74], [-3.239, 0.64, -3.74], [0.0, 2.62, -3.74], [0.0, 0.64, -3.74], [-3.239, 0.008, -1.87], [-3.239, 3.253, -1.87], [0.0, 0.008, -1.87], [0.0, 3.253, -1.87], [-6.478, 0.008, -1.87], [-6.478, 3.253, -1.87], [-4.858, 2.62, -0.935], [-4.858, 0.64, -0.935], [-1.619, 2.62, -0.935], [-1.619, 0.64, -0.935], [-8.097, 2.62, -0.935], [-8.097, 0.64, -0.935], [-1.619, 0.008, 0.935], [-1.619, 3.253, 0.935], [-8.097, 0.008, 0.935], [-8.097, 3.253, 0.935], [-4.858, 0.008, 0.935], [-4.858, 3.253, 0.935], [-3.239, 2.62, 1.87], [-3.239, 0.64, 1.87], [0.0, 2.62, 1.87], [0.0, 0.64, 1.87], [-6.478, 2.62, 1.87], [-6.478, 0.64, 1.87], [0.0, 0.008, 3.74], [0.0, 3.253, 3.74], [-6.478, 0.008, 3.74], [-6.478, 3.253, 3.74], [-3.239, 0.008, 3.74], [-3.239, 3.253, 3.74], [-1.62, 2.608, 4.652], [-1.619, 0.63, 4.678], [-8.091, 2.619, 4.677], [-8.097, 0.636, 4.681], [-4.863, 2.615, 4.663], [-4.858, 0.636, 4.666], [-4.862, 5.222, 6.533], [-8.087, 5.229, 6.559], [-1.617, 5.219, 6.557], [-1.618, 3.242, 6.508], [-4.88, 3.246, 6.52], [-8.063, 3.247, 6.546], [-9.705, 2.603, 7.403], [-3.254, 2.598, 7.402], [-9.714, 0.628, 7.495], [-3.246, 0.622, 7.477], [-6.463, 0.632, 7.49], [-6.457, 2.616, 7.53], [-0.017, 3.275, 9.256], [-3.254, 3.252, 9.242], [-6.437, 5.235, 9.36], [-3.313, 5.225, 9.356], [-9.686, 5.254, 9.393], [-6.428, 3.241, 9.402], [-1.641, 2.64, 10.109], [-8.056, 0.687, 10.258], [-1.654, 0.632, 10.264], [-8.141, 2.702, 10.296], [-4.862, 0.66, 10.395], [-4.785, 2.668, 10.472], [-5.079, 4.802, 12.139], [-7.511, 0.809, 12.19], [-1.866, 0.816, 12.193], [-0.127, 2.759, 12.383], [-3.008, 3.18, 12.366], [-7.456, 3.541, 12.484], [-4.149, 1.034, 14.205], [-9.041, 0.977, 14.305], [-6.567, 4.943, 14.394], [-1.692, 4.819, 14.341], [-1.687, 2.231, 14.378], [-6.522, 2.28, 14.392], [-4.205, 3.645, 14.44], [-8.989, 3.657, 14.527], [-0.155, 4.928, 16.57], [-4.993, 2.299, 16.532], [-0.149, 2.295, 16.564], [-4.997, 4.922, 16.561], [-2.562, 3.575, 16.552], [-7.457, 1.015, 16.543], [-2.607, 0.945, 16.51], [-7.418, 3.62, 16.581], [-8.269, 2.301, 18.728], [-3.393, 4.886, 18.735], [-8.318, 4.914, 18.744], [-3.464, 2.278, 18.708], [-1.005, 0.978, 18.709], [-5.863, 3.612, 18.715], [-0.984, 3.61, 18.723], [-5.866, 1.011, 18.711], [-6.753, 4.962, 20.906], [-1.884, 2.267, 20.837], [-6.799, 2.385, 20.97], [-1.791, 4.87, 21.044], [-9.205, 3.576, 20.954], [-4.351, 0.909, 20.861], [-9.197, 1.031, 20.896], [-4.327, 3.572, 20.869]]}}], "notes_on_the_results": {"notes": ["at electron barriers under 0.37 eV the Fermi level is inside r²SCAN's own conduction band, whose electrons may hold the barrier up", "the search could add or remove atoms at the chemical potentials given, as if from a reservoir, and the interface energy includes what that gained; had the two crystals been their only source, with pure elements left over, the same cells would give 1.41 J/m², or less if those elements reacted in turn"]}, "run_times": ["structure search with the learned potential PET-MAD (146 atoms): 602 s on 16 vCPUs (AMD EPYC).", "r²SCAN relaxation in our DFT code (146 atoms): 556 s on 16 vCPUs (Intel Xeon).", "r²SCAN single point in our DFT code (146 atoms): 2,278 s on 16 vCPUs (Intel Xeon)."]}